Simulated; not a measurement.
{"formula": "Ba4CeIr3O12", "space_group": "C2/m", "property": "Mössbauer parameters", "of": {"nucleus": "193Ir"}, "method": {"name": "r²SCAN", "program": "dft", "known_error": "These runs use the DFT code's usual PAW data, as the ground state did."}, "notes": ["The hyperfine field rests on the calculated magnetic order, leaves out its orbital and dipolar parts, which can be as large, and isn't given as a value. It has hardly been tested at this nucleus, and may be several times off.", "Spin–orbit coupling is left out, which can move the gradients at and beside Ce and Ir. In our tests it moved some heavy elements' by next to nothing, and Bi's in Bi₂Se₃ by over half.", "The gradients are those of the magnetic state, whose order, uneven filling of the orbitals or slight distortion can give a site a gradient or an asymmetry that the structure's symmetry forbids.", "The remaining notes are on the crystal's structure and ground state.", "r²SCAN leaves the 4f electron of trivalent Ce at the Fermi level, which can make an insulator a metal. A partly filled 4f shell has several states in r²SCAN, and a calculation can end in one that is up to 0.1 eV per atom above the lowest.", "Without a U, r²SCAN can turn an insulating oxide or halide with moments into a metal.", "r²SCAN can give a metal moments that are too large, or that the real one lacks, and can choose the wrong order."], "caution": "The crystal's structure or ground state is in some doubt; see the notes after the results.", "structure": {"cell": {"a": 10.218, "b": 5.902, "c": 10.482, "beta": 110.51}, "sites": [["Ba", "4i", 0.1305, 0, 0.3926], ["Ba", "4i", 0.279, 0, 0.8493], ["Ce", "2a", 0, 0, 0], ["Ir", "2d", 0, 0.5, 0.5], ["Ir", "4i", 0.422, 0, 0.2447], ["O", "4i", 0.2279, 0, 0.1164], ["O", "4i", 0.378, 0, 0.6163], ["O", "8j", 0.0295, 0.262, 0.8624], ["O", "8j", 0.1199, 0.264, 0.6298]], "relaxed_in": "r²SCAN", "starting_structure": "a guess, made by putting other elements into another crystal's structure, and relaxing or resizing it with learned potentials"}, "values": {"sites": {"Ir1": {"isomer_shift_mm_per_s": -0.79, "quadrupole_splitting_mm_per_s": 4.74, "Vzz_1e21_V_per_m2": 30.7, "asymmetry": 0.01, "Vzz_axis": "at 52° to its shortest bond (to O)", "contact_hyperfine_field_T": null}, "Ir2": {"isomer_shift_mm_per_s": -0.82, "quadrupole_splitting_mm_per_s": 2.63, "Vzz_1e21_V_per_m2": 17.1, "asymmetry": 0.07, "Vzz_axis": "at 55° to its shortest bond (to O)", "contact_hyperfine_field_T": null}}, "mean_isomer_shift_mm_per_s": -0.81}, "ground_state": {"method": "r²SCAN", "program": "dft", "energy_above_hull_meV_per_atom": 0, "magnetic_order": "ferromagnetic", "kind_of_order_is_decided_in_this_method": false}, "notes_on_the_results": {"notes": ["The parameters are for atoms at rest. Velocities are for the γ ray of 73 keV. The splitting has the sign of eQVzz, for the ground level's tabulated quadrupole moment Q of +751 mb (Stone, IAEA, INDC(NDS)-0833, 2021). A site's number counts its element's sites in the structure's order.", "At Ir1 the calculation gives a contact hyperfine field of −4.6 T, counted as positive along the crystal's net spin moment.", "At Ir2 the calculation gives a contact hyperfine field of −8.4 T, counted as positive along the crystal's net spin moment.", "By Löwdin's projections in the DFT code, Ir1's d orbitals hold 7.08 electrons, and dxy + dx²−y² − (dxz + dyz)/2 − dz² is +0.47, with z along the axis of Vzz; Ir2's d orbitals hold 7.05 electrons, and dxy + dx²−y² − (dxz + dyz)/2 − dz² is +0.25, with z along the axis of Vzz. These counts move charge from anions to cations, so they compare only between sites with like neighbours, and to about 0.03 electron. A positive imbalance makes Vzz more positive, but uneven p orbitals, which aren't counted, often outweigh it.", "The isomer shift is against Ir metal, from the density at the nucleus by a straight line that is fitted to the measured shifts of 7 sites. So few sites make the known error itself unsure, and five of them are complex ions, which we calculated in salts of our own choice.", "The remaining notes are on the crystal's structure and ground state.", "The magnetic order is undecided, since the lowest states are too close to rank with confidence.", "The ground state's Fermi level lies about 0.3 eV below a gap of about 0.5 eV, with 1 hole between them for every 20 atoms.", "Spin–orbit coupling takes the ground state's density of states at the Fermi level from 0.33 to 0.41 per eV per atom."]}, "run_times": {"this_property": ["r²SCAN single point with electric field gradients (20 atoms, 720 k-points, spin-polarised): 3.7 min on 16 vCPUs (Intel Xeon).", "r²SCAN single point with electric field gradients on a coarser k-mesh as a check (20 atoms, 288 k-points, spin-polarised): 1.9 min on 16 vCPUs (Intel Xeon).", "r²SCAN single point (20 atoms, 288 k-points, spin-polarised): 92 s on 16 vCPUs (Intel Xeon).", "Together these used 1.9 vCPU-hours."]}}